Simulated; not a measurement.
{"formula": "SnP2O7", "space_group": "P-1", "property": "Seebeck coefficient against doping and temperature", "of": {"carriers": "electrons"}, "method": {"name": "Boltzmann equation at a constant relaxation time, on HSE06's bands with spin–orbit coupling, as our own script fitted them to its levels and r²SCAN's", "program": "The DFT code and BoltzTraP2 26.3.1", "known_error": "In our only tests with gaps over 1 eV in r²SCAN, on three oxides and TiCoSb, whose gaps reach 2.2 eV, it fell short of all 14 measured coefficients, typically by a third."}, "notes": ["BoltzTraP2 interpolated the bands from 170 k-points that symmetry leaves distinct, and misses further points near the edges by about 1 meV.", "Each mass is that of one parabolic band with as many electrons and the same conductivity or Seebeck coefficient.", "The values without an axis are for grains of all orientations side by side. In so low a symmetry the axes are the conductivity's principal ones, which are found anew at each doping and temperature.", "While one sign of carrier conducts, the coefficient depends on how the relaxation time changes with energy, and not on its length. The second set of values has scattering in proportion to the density of states, which in doped crystals missed measurements by more, nearly always falling short, and sometimes had the wrong sign.", "The highest power factor is sought among the dopings of 10¹⁷ to 10²¹ per cm³ that give the coefficient the carriers' own sign, and leave the Fermi level within 0.5 eV of the gap.", "Doping only moves the Fermi level in the static crystal's bands, which is crude at 10²¹ per cm³. Phonon drag and polarons are left out, and whether the crystal can be so doped or so heated isn't calculated.", "The remaining notes are on the crystal's structure and ground state.", "The gap in r²SCAN is typically 20 to 30% too narrow, by our tests."], "structure": {"cell": {"a": 5.116, "b": 6.764, "c": 8.415, "alpha": 68.66, "beta": 88.81, "gamma": 88.8}, "sites": [["Sn", "2i", 0.2419, 0.2104, 0.2312], ["P", "2i", 0.2474, 0.1161, 0.6636], ["P", "2i", 0.2768, 0.4512, 0.8127], ["O", "2i", 0.0356, 0.9407, 0.2842], ["O", "2i", 0.0958, 0.6414, 0.7396], ["O", "2i", 0.1765, 0.2867, 0.9781], ["O", "2i", 0.2857, 0.344, 0.6733], ["O", "2i", 0.3099, 0.1494, 0.4804], ["O", "2i", 0.4372, 0.9623, 0.7866], ["O", "2i", 0.4439, 0.4843, 0.1746]], "relaxed_in": "r²SCAN", "starting_structure": "a calculated one from the Materials Project"}, "values": {"net_doping_per_cm3": [1e+18, 1e+19, 1e+20, 1e+21], "seebeck_coefficient_microvolt_per_K": {"300 K": [-438, -245, -87, -18], "600 K": [-529, -333, -152, -36], "900 K": [-583, -385, -197, -52]}, "seebeck_coefficient_with_scattering_by_density_of_states_microvolt_per_K": {"300 K": [-386, -198, -56, 3], "600 K": [-476, -281, -107, 2], "900 K": [-527, -330, -145, -3]}, "seebeck_coefficient_by_axis_microvolt_per_K": {"best conducting": {"300 K": [-438, -244, -87, -21], "600 K": [-528, -332, -151, -43], "900 K": [-581, -383, -195, -65]}, "second": {"300 K": [-438, -245, -88, -18], "600 K": [-530, -334, -154, -34], "900 K": [-586, -388, -200, -48]}, "third": {"300 K": [-438, -244, -87, -16], "600 K": [-529, -332, -151, -28], "900 K": [-581, -384, -195, -41]}}, "conductivity_over_relaxation_time_1e18_per_ohm_m_s": {"300 K": [0.042, 0.42, 4.0, 29], "600 K": [0.04, 0.4, 3.8, 27], "900 K": [0.037, 0.37, 3.6, 26]}, "conductivity_over_relaxation_time_by_axis_1e18_per_ohm_m_s": {"best conducting": {"300 K": [0.046, 0.45, 4.3, 30], "600 K": [0.043, 0.43, 4.1, 30], "900 K": [0.04, 0.4, 3.8, 28]}, "second": {"300 K": [0.042, 0.42, 4.0, 30], "600 K": [0.04, 0.4, 3.9, 28], "900 K": [0.038, 0.38, 3.7, 26]}, "third": {"300 K": [0.039, 0.38, 3.6, 26], "600 K": [0.036, 0.36, 3.5, 24], "900 K": [0.034, 0.34, 3.3, 22]}}, "fermi_level_above_the_conduction_band_bottom_eV": {"300 K": [-0.07, 0.0, 0.11, 0.46], "600 K": [-0.19, -0.07, 0.09, 0.45], "900 K": [-0.33, -0.15, 0.06, 0.44]}, "conductivity_mass_in_electron_masses": {"300 K": [0.67, 0.67, 0.71, 0.99], "600 K": [0.71, 0.71, 0.74, 1.0], "900 K": [0.75, 0.75, 0.78, 1.1]}, "seebeck_mass_in_electron_masses": {"300 K": [0.65, 0.65, 0.66, 0.61], "600 K": [0.66, 0.66, 0.67, 0.59], "900 K": [0.67, 0.67, 0.67, 0.59]}, "highest_power_factor_over_relaxation_time_1e10_W_per_m_K2_s": {"300 K": 3.3, "600 K": 8.8, "900 K": 15}, "doping_at_that_power_factor_per_cm3": {"300 K": 4e+19, "600 K": 1e+20, "900 K": 2e+20}, "seebeck_coefficient_at_that_power_factor_microvolt_per_K": {"300 K": -136, "600 K": -136, "900 K": -149}, "gap_of_these_bands_eV": 6.27}, "ground_state": {"method": "r²SCAN", "program": "dft", "energy_above_hull_meV_per_atom": 0, "magnetic_order": "none"}, "notes_on_the_results": {"notes": ["The bands are r²SCAN's, corrected by a fit to HSE06's own levels at 40 k-points. Near the edges the fit misses a point that is left out of it by about 3 meV, on average.", "The bands have a gap of 6.27 eV, against a gap of 5.09 eV in r²SCAN with spin–orbit coupling.", "Within 0.3 eV of their bottom, the conduction bands have minima at Γ (one valley)."]}, "run_times": {"this_property": ["r²SCAN+SOC single point with band energies, 5 runs (20 atoms, 45 k-points): from 15 s (bands at 10 k-points) to 74 s (bands at 102 k-points) on 16 vCPUs (AMD EPYC), summing to 2.9 min.", "Gaussian-process model of a hybrid's correction to the bands, 3 runs: 1 to 3 s each on 4 vCPUs, summing to 6 s.", "HSE06+SOC single point with band energies, 2 runs (20 atoms, 18 k-points, light settings): 84 s (bands at 12 k-points) and 2.2 min (bands at 18 k-points) on 16 vCPUs (AMD EPYC).", "BoltzTraP2, band interpolation and Boltzmann transport (20 atoms, 14 bands, 170 irreducible k-points): 6 s on 4 vCPUs (Intel Xeon).", "BoltzTraP2, band interpolation and search for valleys (20 atoms, 14 bands, 170 irreducible k-points): 4 s on 4 vCPUs (Intel Xeon).", "Together these used 1.7 vCPU-hours."]}}